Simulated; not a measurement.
{"material": "amorphous Si₅₆La₃₅Sr₉ oxide", "nominal_atomic_percent": {"La": 12.8, "O": 63.44, "Si": 20.48, "Sr": 3.29}, "how_its_cells_were_made": "The learned potential PET-MAD-S 1.6 cooled 6 melts of about 99 atoms (starting temperature 3600 to 4400 K) at 79 to 96 K/ps, with its pressure corrected to DFT's, to 45% of their starting temperature, and then to 300 K in a few ps. VASP, in r²SCAN+rVV10 without spin, then relaxed each glass's atoms and volume at 0 K. Springs kept the hot anions from pairing. So fast a quench leaves more disorder than a real glass has, and the composition may really crystallise or unmix.", "cell": "Number 5 of 6. One cell's values scatter about the glass's.", "atoms_in_the_cell": {"La": 14, "O": 66, "Si": 21, "Sr": 3}, "structure": {"method": "A learned potential's quench, last relaxed in r²SCAN+rVV10 by our DFT code.", "cubic_cell_side_angstrom": 11.384, "positions_angstrom": {"La": [[4.8, 2.55, 8.94], [8.63, 3.16, 11.26], [10.54, 8.67, 3.57], [8.16, 7.12, 1.11], [3.41, 6.19, 7.78], [7.17, 3.64, 5.93], [0.34, 6.76, 11.26], [2.28, 3.36, 6.0], [5.36, 10.03, 9.37], [8.04, 0.32, 4.46], [0.63, 3.45, 9.2], [9.63, 9.94, 10.15], [0.72, 3.36, 1.73], [1.74, 0.23, 11.21]], "O": [[10.59, 0.5, 6.14], [10.98, 9.73, 7.72], [6.78, 3.77, 8.33], [4.17, 5.2, 2.93], [10.26, 11.24, 3.17], [10.72, 11.22, 0.49], [6.19, 2.6, 11.06], [6.23, 1.8, 4.45], [8.68, 9.35, 1.22], [11.01, 7.25, 5.62], [2.19, 5.6, 9.95], [3.58, 1.91, 4.25], [7.41, 10.62, 10.75], [6.44, 9.99, 4.8], [8.07, 5.78, 9.28], [8.78, 1.84, 9.45], [1.76, 4.59, 3.81], [9.6, 7.51, 10.45], [9.0, 5.15, 2.69], [9.24, 2.58, 4.92], [5.36, 9.26, 7.07], [8.38, 7.46, 3.72], [4.79, 2.7, 6.43], [3.99, 10.55, 0.18], [3.8, 9.19, 4.9], [4.19, 11.32, 2.76], [1.04, 5.39, 6.89], [4.58, 0.11, 5.86], [6.15, 4.45, 1.44], [6.62, 5.25, 3.94], [0.72, 9.17, 10.0], [2.16, 1.12, 6.72], [8.21, 0.42, 1.65], [10.42, 6.44, 8.2], [5.43, 5.63, 9.62], [8.46, 8.3, 8.29], [2.07, 1.34, 2.2], [3.94, 3.91, 11.25], [1.39, 2.46, 11.15], [1.89, 5.28, 1.06], [4.14, 7.88, 9.36], [1.48, 9.44, 3.57], [8.63, 5.47, 5.41], [6.14, 6.97, 2.1], [0.39, 2.37, 4.66], [2.53, 7.12, 3.76], [10.97, 3.05, 7.01], [9.2, 9.82, 5.67], [3.48, 0.55, 9.12], [6.15, 10.08, 1.7], [1.27, 7.73, 7.77], [6.39, 0.7, 8.7], [3.57, 5.43, 5.51], [10.06, 2.13, 1.55], [0.9, 0.78, 9.05], [2.91, 3.76, 8.22], [4.08, 6.5, 0.23], [7.89, 1.54, 6.77], [2.19, 10.12, 7.88], [10.62, 4.46, 11.01], [6.24, 6.04, 7.18], [8.87, 11.04, 8.09], [10.73, 7.39, 1.75], [3.77, 8.86, 2.25], [4.57, 2.36, 1.81], [6.33, 7.93, 10.79]], "Si": [[5.7, 5.56, 2.6], [7.52, 10.45, 0.96], [2.19, 0.38, 8.13], [7.92, 1.05, 8.3], [4.87, 1.58, 5.28], [0.99, 9.21, 8.41], [3.6, 1.43, 2.67], [5.07, 9.95, 5.65], [6.66, 5.36, 8.55], [9.09, 7.03, 8.98], [3.0, 5.61, 4.0], [0.17, 6.73, 7.03], [4.53, 10.16, 1.65], [5.23, 3.33, 0.71], [8.19, 5.86, 3.9], [2.91, 8.68, 3.62], [9.89, 10.6, 6.88], [3.03, 5.29, 11.32], [5.05, 7.07, 10.43], [9.91, 0.52, 1.73], [10.56, 2.13, 5.75]], "Sr": [[7.44, 8.0, 6.1], [10.83, 4.86, 4.7], [1.4, 0.2, 4.56]]}}, "density": {"method": "The volume that VASP's r²SCAN+rVV10 gave after the learned potential's quench.", "known_error": "It was 4% from the measured density (root mean square) in 45 oxide glasses and dense films.", "g_per_cm3": 4.34}, "thermal_conductivity": {"method": "Calculated by the harmonic theory of Allen and Feldman, in r²SCAN+rVV10 without spin, by our plane-wave PAW DFT code. That relaxed the cell's atoms again at its volume, to 0.003 eV/Å, and found its force constants by perturbation theory, at 500 eV and Γ. They were interpolated to 4×4×4 wavevectors, with the long-ranged forces of the Born charges. A mode's diffusivity sums its couplings to the others by the heat flux, and we gave that sum's delta function a Gaussian's standard deviation of 1.1 meV, which is four spacings of the lower half of the modes. The modes have Bose–Einstein statistics, and the structure is frozen at every temperature. Anharmonicity, the long free paths of sound waves, any electrons' heat and a film's interfaces are left out.", "known_error": "It usually reads low, and it failed its check on films. For about 55 bulk oxide glasses at room temperature, it gave a median 0.8 of the measured value, and 0.65 to 1.1 for eight in ten. About a quarter of those were measured as diffusivities, which we multiplied by our own heat capacities. For 19 oxide and nitride films the median was 0.8 too, but that range was 0.5 to 1.6, and it predicted the changes between one laboratory's films no better than assuming none. In–Zn and In–Ga–Zn oxides read 0.45 to 0.75, and no oxide of Hf or Zr could be checked. Other temperatures are nearly unchecked, and the cold values can be much lower still, as Si₃N₄'s was at 100 K.", "at_300_k_w_per_m_k": 0.636, "along_x_y_and_z_at_300_k_w_per_m_k": [0.644, 0.691, 0.573], "by_temperature_w_per_m_k": {"100 K": 0.366, "150 K": 0.474, "200 K": 0.546, "250 K": 0.598, "300 K": 0.636, "400 K": 0.687, "500 K": 0.719, "600 K": 0.739}}, "dielectric_response": {"method": "Perturbation theory in r²SCAN+rVV10 by our DFT code, on a shifted 2×2×2 mesh, with the ions' part from the harmonic modes at Γ. One soft mode can dominate that part in a cell.", "known_error": "These weren't themselves checked against measurements. In 356 oxide cells both constants were a median 2% above those of a method in VASP, whose static constant erred by about 25% against measured oxides. That one was 1.6 to 1.8 times too high for five of nine films with much La or Zr, and only 0.4 to 0.6 of the four highest measured constants, those of Nb₂O₅, SrTa₂O₆, LaLuO₃ and a bismuth borate.", "electronic_dielectric_constant": 3.11, "static_dielectric_constant": 13.7, "mean_born_charges_e": {"La": 3.94, "O": -1.98, "Si": 3.23, "Sr": 2.52}}, "run_times": ["r²SCAN+rVV10 relaxation, perturbation theory with a field and Allen–Feldman sums in our DFT code (104 atoms): 558 s on 16 vCPUs (AMD EPYC)."]}